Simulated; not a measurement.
{"formula": "ZnC4O4·2H2O", "space_group": "C2/c", "property": "electric field gradients and quadrupole couplings", "method": {"name": "r²SCAN", "program": "dft", "known_error": "In our tests on 74 crystals, 83 quadrupole couplings of various elements lay typically 10% from the measured ones, and within 25% four times in five, though small ones can be far off."}, "notes": ["The gradients are for atoms at rest. Vzz is the tensor's principal value of largest size. A coupling is the size of eQVzz/h, for the isotope's tabulated quadrupole moment Q (Stone, IAEA, INDC(NDS)-0833, 2021). A site's number counts its element's sites in the structure's order.", "Our tests had no ²H. Where water or a CH₃, NH₃ or NH₄ group turns, a measured coupling is an average, and can be far smaller.", "The remaining notes are on the crystal's structure and ground state.", "The gap in r²SCAN is typically 20 to 30% too narrow, by our tests."], "caution": "Some of these results are doubtful; see the notes after them.", "structure": {"cell": {"a": 13.133, "b": 7.17, "c": 7.753, "beta": 123.65}, "sites": [["Zn", "4c", 0.25, 0.25, 0], ["H", "8f", 0.0268, 0.1862, 0.941], ["H", "8f", 0.1388, 0.0782, 0.1329], ["C", "8f", 0.0417, 0.3716, 0.3401], ["C", "8f", 0.1397, 0.3817, 0.5564], ["O", "8f", 0.1068, 0.1293, 0.9952], ["O", "8f", 0.1257, 0.2876, 0.6797], ["O", "8f", 0.2301, 0.4824, 0.6057]], "relaxed_in": "r²SCAN", "starting_structure": "a measured one from the Crystallography Open Database"}, "values": {"sites": {"Zn": {"Vzz_1e21_V_per_m2": 3.62, "asymmetry": 0.87, "Vzz_axis": "at 89° to its shortest bond (to O)", "isotope": "67Zn", "quadrupole_coupling_size_MHz": 10.7, "highest_NQR_line_MHz": 2.89}, "H1": {"Vzz_1e21_V_per_m2": 3.47, "asymmetry": 0.13, "isotope": "2H", "quadrupole_coupling_size_MHz": 0.239, "highest_NQR_line_MHz": 0.187}, "H2": {"Vzz_1e21_V_per_m2": 3.59, "asymmetry": 0.12, "isotope": "2H", "quadrupole_coupling_size_MHz": 0.248, "highest_NQR_line_MHz": 0.193}, "C1": {"Vzz_1e21_V_per_m2": -2.39, "asymmetry": 0.98}, "C2": {"Vzz_1e21_V_per_m2": 2.95, "asymmetry": 0.07}, "O1": {"Vzz_1e21_V_per_m2": -14.0, "asymmetry": 0.69, "isotope": "17O", "quadrupole_coupling_size_MHz": 8.66, "highest_NQR_line_MHz": 2.41}, "O2": {"Vzz_1e21_V_per_m2": 10.4, "asymmetry": 0.94, "isotope": "17O", "quadrupole_coupling_size_MHz": 6.41, "highest_NQR_line_MHz": 1.71}, "O3": {"Vzz_1e21_V_per_m2": -12.1, "asymmetry": 0.69, "isotope": "17O", "quadrupole_coupling_size_MHz": 7.48, "highest_NQR_line_MHz": 2.08}}}, "ground_state": {"method": "r²SCAN", "program": "dft", "energy_above_hull_meV_per_atom": 222, "magnetic_order": "none"}, "notes_on_the_results": {"notes": ["Where the asymmetry is near 1, Vzz's sign and axis say little."]}, "run_times": {"this_property": ["r²SCAN single point with electric field gradients (30 atoms, 135 k-points): 8 s on 16 vCPUs (AMD EPYC)."]}}